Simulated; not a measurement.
{"film": "amorphous In–Ga oxide (In:Ga = 2:1)", "defect": "one added H", "method": "Plane-wave PAW DFT in VASP 6.6.1, with the potentials In_d, Ga_d_GW, Zn, O and H, at 450 eV, in a periodic amorphous cell of about 72 metal atoms, made self-consistent at the one k-point (¼, ¼, ¼). Each run begins with a rough one in PBEsol, which in a charged cell gives a BRMIX warning, as it starts from neutral atoms. Every run is a single point at a structure that r²SCAN relaxed in our DFT code, in a cell that a learned potential had quenched. A defect's structure is a minimum from a search about one site. It needn't be the lowest there, nor its charge the stable one. The cell has one defect for about 100 O, and a uniform background cancels any charge. Its O are matched to the perfect film's by the least movement, which also names any vacant site, and a distance from the defect is from the nearest of that site and its H. r²SCAN and LAK are meta-GGAs, and HSE06 is a screened hybrid. A quadrupole coupling, as NMR sees it, is C_Q = eQV_zz/h, where V_zz is the largest principal value in size of the electric field gradient at the nucleus, with the atoms at rest and no spin. η is that tensor's asymmetry, from 0 to 1, and near 1 the sign of C_Q means little. Q is 2.85783 for ²H, −25.58 for ¹⁷O, 772 for ¹¹⁵In, 107 for ⁷¹Ga and 122 for ⁶⁷Zn, in mb (Pyykkö, Mol. Phys. 116, 1328, 2018), the last good to 8%. The cores are frozen, so their polarisation is left out. The atoms described are any H, any hydroxyl's O, the nearest metal to any H on metal and, where electrons are trapped, the nearby metal or pair of metals whose spheres gain most s electrons in r²SCAN. Beside an H, those must also match the metals that hold the electrons in our DFT code. If that leaves no O or no metal, the most changed one is added, which is that within 4 Å whose 1s level the defect moves most, up or down. In, Ga and Zn count as bonded to O within 2.65, 2.35 and 2.5 Å, and to H within 2.45, 2.2 and 2.25, and H to O within 1.3.", "film's_making": "The film is modelled by 8 cubic, periodic and stoichiometric cells of 180 atoms, with no surface and no hydrogen of their own. A learned potential cooled each from a melt, at 10 K/ps from 1,900 to 700 K, at no pressure. r²SCAN relaxed the cells to zero pressure, though a cube keeps a shear stress of about 1 GPa, and aged them: it put a vacancy (neutral, and +2) or a proton at each O, or a hydride beside each metal atom, relaxed, undid that and relaxed again, and kept any form that was over 0.04 eV lower with no O–O or metal–metal bond. A wider search can still find lower ones. A sputtered or ALD film isn't made so, and its structure may differ.", "known_errors": "Against PySCF's r²SCAN with all electrons in 11 small molecules, the gradients at In, Ga and Zn were on average 10 to 12% too small with the usual potentials, and 2 to 4% with semicore ones, which free the next s and p shells. With either they were about 4% too small at O, and 3% too large at H. In four cells of amorphous InGaZnO₄, semicore potentials raised In's by 10%, Ga's by 9% and Zn's by 4%. No value here is corrected for that. In five defects' cells with the usual potentials, a cutoff of 600 eV or four k-points moved an element's in r²SCAN by under 1% on average. No larger cell was tried, and no second code has repeated a film.", "lab_check": "Against seven measured couplings of Zn, Ga and O in crystalline oxides and hydroxides, r²SCAN's median miss was 20%, which misses our bar of 15%, LAK's 20% and HSE06's 18%. r²SCAN's were 20 to 26% too small at three Ga, 43% at the one Zn, and up to 17% too large at three O. With semicore potentials, which we tried afterwards, its median miss was 18%. We found none at In or H, or in a film.", "series": "Quadrupole couplings: added H atoms in amorphous In–Ga oxide (In:Ga = 2:1)", "cell": {"name": "cell 2, site 101", "atoms_with_no_defect": "In48 Ga24 O108", "side_Å": 13.15, "film's_density_g/cm³": 6.44}, "charge": "+1", "hydrogen_is": "a hydroxyl", "atoms_within_4_Å_of_the_defect_or_described_below,_by_their_numbers_in_this_cell,_xyz_in_Å": "H 180: 0.00 0.00 0.00; O 77: -0.77 0.20 0.57; O 179: 1.50 -1.33 -1.01; In 35: -2.29 0.68 -0.92; In 20: -0.56 -1.31 2.19; O 101: -1.18 -0.45 -2.33; O 174: 1.45 1.38 -2.01; In 45: -0.75 2.54 1.12; O 121: -1.12 2.50 -0.94; O 168: 0.87 0.35 2.75; O 165: 0.62 -2.85 1.13; In 6: 0.14 -1.98 -2.52; Ga 50: 2.31 -2.42 0.29; O 167: 1.21 3.15 0.59; In 14: 3.14 -0.04 -1.45; O 118: 3.40 0.92 0.44; Ga 60: 1.22 3.09 -1.31; In 31: 2.37 1.80 1.99; O 80: -2.11 -2.67 1.16; O 146: -3.70 -0.87 -0.99; O 131: -3.54 1.55 0.75; O 98: -1.58 2.23 2.92", "nuclei": [{"nucleus": "²H of atom 180", "is": "a hydroxyl's H", "neighbours_(and_how_many_O_each_metal_has)": "nearest O at 0.980 and 2.24 Å; its O has In at 2.19 Å (6 O), In at 2.23 Å (6 O), In at 2.40 Å (5 O)", "C_Q_MHz": {"r²SCAN": 0.259, "LAK": 0.258, "HSE06": 0.259}, "η": {"r²SCAN": 0.04, "LAK": 0.04, "HSE06": 0.04}}, {"nucleus": "¹⁷O of atom 77", "is": "a hydroxyl's O", "neighbours_(and_how_many_O_each_metal_has)": "In at 2.19 Å (6 O), In at 2.23 Å (6 O), In at 2.40 Å (5 O); H at 0.980 Å", "from_the_defect_Å": 0.98, "in_the_perfect_film": "In at 2.08 Å (6 O), In at 2.11 Å (6 O), In at 2.14 Å (5 O), In at 2.32 Å (6 O)", "moved_from_there_Å": 0.76, "in_the_perfect_film_in_r²SCAN": {"C_Q_MHz": -2.12, "η": 0.65}, "C_Q_MHz": {"r²SCAN": -5.92, "LAK": -6.23, "HSE06": -5.84}, "η": {"r²SCAN": 0.46, "LAK": 0.4, "HSE06": 0.51}}, {"nucleus": "¹¹⁵In of atom 35", "is": "the most changed metal within 4 Å", "neighbours": "O at 2.09, 2.12, 2.17, 2.18, 2.19 and 2.26 Å; nearest metal Ga at 2.87 Å", "from_the_defect_Å": 2.56, "in_the_perfect_film": "O at 2.08, 2.11, 2.14, 2.17, 2.18 and 2.30 Å; nearest metal Ga at 2.85 Å", "moved_from_there_Å": 0.09, "in_the_perfect_film_in_r²SCAN": {"C_Q_MHz": -157, "η": 0.9}, "C_Q_MHz": {"r²SCAN": -142, "LAK": -141, "HSE06": -150}, "η": {"r²SCAN": 0.6, "LAK": 0.61, "HSE06": 0.61}}], "other_atoms_within_4_Å": {"columns": "the atom (and its neighbours), its distance from the defect in Å, C_Q in MHz in the perfect film in r²SCAN, the same here in r²SCAN, LAK and HSE06, and η here in r²SCAN", "rows": ["O 179 (In2Ga) 2.24 5.27 4.30 3.95 4.54 0.59", "In 20 (6 O) 2.62 212 -129 -129 -136 0.75", "O 101 (In2Ga) 2.66 4.45 4.59 4.18 4.87 0.41", "O 174 (InGa2) 2.83 6.03 5.78 5.52 5.93 0.31", "In 45 (5 O) 2.88 -271 -411 -408 -435 0.36", "O 121 (In3, was In3Ga) 2.90 1.37 2.32 2.15 2.46 0.09", "O 168 (In4, was In5) 2.90 -2.27 -2.08 -1.93 -2.21 0.67", "O 165 (In3Ga) 3.13 2.41 2.38 2.28 2.45 0.58", "In 6 (5 O) 3.20 287 270 268 283 0.56", "Ga 50 (5 O) 3.36 8.1 8.7 8.7 9.0 0.10", "O 167 (In3Ga) 3.43 -2.60 -2.38 -2.28 -2.47 0.05", "In 14 (6 O) 3.45 136 169 167 176 0.62", "O 118 (In4) 3.55 -1.80 -2.13 -1.89 -2.30 0.22", "Ga 60 (4 O, was 5 O) 3.57 22.2 24.0 24.1 24.8 0.59", "In 31 (6 O) 3.58 -244 -314 -314 -331 0.21", "O 80 (In3Ga) 3.59 -1.94 -1.96 -1.86 -2.03 0.05", "O 146 (In2Ga) 3.93 3.03 3.51 3.28 3.64 0.47", "O 131 (In2Ga, was In3Ga) 3.94 2.89 4.41 4.20 4.58 0.63", "O 98 (In4) 4.00 -3.19 -3.47 -3.25 -3.65 0.62"]}, "run_times": ["r²SCAN ground state, with core levels and field gradients, in VASP, 2 runs (180 to 181 atoms): 723 to 943 s each on 16 vCPUs (AMD EPYC, Intel Xeon).", "LAK ground state, with core levels and field gradients, in VASP (181 atoms): 931 s on 16 vCPUs (AMD EPYC).", "HSE06 ground state, with core levels and field gradients, in VASP (181 atoms): 3,984 s on 16 vCPUs (Intel Xeon)."]}